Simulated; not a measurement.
{"formula": "BiFeO3", "space_group": "R3c", "property": "Bader charges", "method": {"name": "r²SCAN+U (U = 2.5 eV on Fe), with Bader's analysis of the density", "program": "our DFT code", "known_error": "In our tests on over 100 crystals, our DFT code's and VASP's mean charges of an element differed by 0.01 e in the median, and by about 0.3 e at most, in perchlorates, where our DFT code's match a calculation with all the electrons."}, "notes": ["A Bader charge is not an oxidation state: in a salt it's usually smaller, and in an alloy it also counts how the atoms share the space.", "Our own script averages the atoms' charges, and gives any maximum of the density on a bond between two like atoms of a non-metal or metalloid to those atoms.", "The values leave out spin–orbit coupling.", "The remaining notes are on the crystal's structure and ground state.", "In our tests on oxides, the gap in r²SCAN with a U missed measured ones by 0.5 eV on average, and was about as often too wide as too narrow.", "r²SCAN+U can choose the wrong magnetic order, or give one to a crystal that really has none."], "values": {"mean_charges_e": {"Bi": 1.95, "Fe": 1.89, "O": -1.28}, "mean_basin_volumes_Å3": {"Bi": 17.8, "Fe": 7.7, "O": 12.4}}, "structure": {"cell": {"a": 5.586, "c": 13.906}, "sites": [["Bi", "6a", 0, 0, 0], ["Fe", "6a", 0, 0, 0.2207], ["O", "18b", 0.1094, 0.352, 0.2854]], "relaxed_in": "r²SCAN+U (U = 2.5 eV on Fe)", "starting_structure": "a measured one from the Crystallography Open Database"}, "ground_state": {"method": "r²SCAN+U", "program": "our DFT code", "energy_above_hull_meV_per_atom": 4, "magnetic_order": "antiferromagnetic"}, "run_times": {"this_property": ["Our DFT code, r²SCAN+U single point with Bader charges (10 atoms, 7×7×7 k-mesh, spin-polarised): 37 s on 16 vCPUs (Intel Xeon)."]}}